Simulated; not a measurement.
{"formula": "AgAlGe2O6", "space_group": "C2/c", "property": "point defect", "of": {"defect": "interstitial H"}, "method": {"name": "r²SCAN supercell at one k-point, searched from several starting structures in PBEsol, corrected for its size, and set against HSE06's band edges", "program": "VASP 6.6.1, with our DFT code for the band edges and the permittivity, and pydefect 0.10.1 for the correction"}, "notes": ["Charges from +1 to −1 were calculated, in a supercell of 80 atoms whose images lie 10.2 Å apart. There, at one mean-value k-point, away from Γ, VASP relaxed twelve defect structures with PBEsol, and then, with r²SCAN, the best at each charge that the defect held. A relaxation stops, often at its first step in the second functional, once it is predicted to gain under 4 meV more in the first or 8 meV in the second, and that gain is counted. One that runs out of steps may have up to 50 meV left. The size correction (after Kumagai and Oba) uses a static permittivity of 6.1 to 8.9 by axis.", "Only its likeliest places were calculated, so a lower one may have been missed. Only the nearest neighbours are listed, so longer bonds may be left out. HSE06 often makes so wide a gap too narrow, by a few tenths of an eV or, in the widest, by over 2 eV, so levels may lie further from one edge or both than is given, and one just inside the true gap may be missed. The edges' error also passes into the formation energies of charged states, and of those with a shallow or localised carrier.", "The remaining notes are on the crystal's structure and ground state.", "r²SCAN puts Cu's and Ag's filled d levels too high, so such a compound's gap is typically 0.8 to 1.5 eV too narrow, and can close."], "caution": "Some of these results are doubtful; see the notes after them.", "values": {"host_band_gap_eV": 3.24, "stable_charges": null, "transition_levels": [{"charges": "+1/0", "above_valence_band_eV": null, "below_conduction_band_eV": null}, {"charges": "0/-1", "above_valence_band_eV": null, "below_conduction_band_eV": null}], "formation_energy_with_fermi_level_at_valence_band_top_eV": {"+1": -0.5, "0": null, "-1": 5.17}, "formation_energy_with_fermi_level_in_mid_gap_eV": 1.12, "growth_for_these_energies": {"chemical_potentials_from_elements_at_0_K_eV": {"H": -1.26}, "in_equilibrium_with": ["the phases into which the crystal would decompose, in its place", "elemental Ag", "solid GeO₂ from the Materials Project", "solid AgAlO₂ from the Materials Project", "solid Al₂GeO₅ (structure by analogy)", "solid AlO(OH) from the Materials Project"]}, "unpaired_electrons": {"+1": 0, "0": 1, "-1": 0}}, "structure": {"cell": {"a": 9.997, "b": 10.932, "c": 5.432, "beta": 112.04}, "sites": [["Ag", "4e", 0, 0.0978, 0.25], ["Al", "4e", 0, 0.7855, 0.25], ["Ge", "8f", 0.1907, 0.417, 0.1875], ["O", "8f", 0.0928, 0.2894, 0.045], ["O", "8f", 0.1233, 0.1125, 0.6932], ["O", "8f", 0.1537, 0.4577, 0.4688]], "relaxed_in": "r²SCAN", "starting_structure": "a calculated one from the Alexandria database"}, "ground_state": {"method": "r²SCAN", "program": "our DFT code", "energy_above_hull_meV_per_atom": 75, "magnetic_order": "none"}, "notes_on_the_results": {"notes": ["Aligned by the mean electrostatic potential, HSE06's valence-band top lies 0.90 eV below r²SCAN's, and its conduction-band bottom 0.40 eV above r²SCAN's, whose gap is 1.94 eV with the supercell's settings. Unless it is said below, a deep level stays put while those edges move, so its depth changes by that edge's shift.", "At a charge of +1, it has 1 O at 1.06 Å. At a charge of −1, it has 1 Ge at 1.69 Å and 1 Ag at 1.84 Å. At a charge of 0 the defect has the localised electron. 35% of its orbital is on one Ge, with 39% in all on three O nearby. The Ge's 4 bonds to O, of 1.73 to 1.83 Å, lengthen by between 0.07 and 0.22 Å. The Ge moves 0.25 Å relative to those neighbours.", "By these energies the crystal can't form from O₂ at 1000 K and 1 bar (−1.10 eV for O), so, of the growths that its competing phases allow, the one that needs the least of that gas is taken, whether or not it is the best. These energies put the crystal 75 meV per atom above its competing phases of other formulas, so it is taken as level with them, which narrows the chemical potentials' range or fixes them. From H₂ gas at 1000 K and 1 bar, whatever else that would form, H⁺ costs −1.05 eV with the Fermi level at the valence-band top.", "The following capture's numbers are only for information, and aren't settled, since the energy of one of its two charges isn't. At a charge of 0 the defect can capture a hole from the valence-band top, which frees 2.78 eV. The atoms then move, by 5.0 amu^½ Å in mass-weighted distance, and give 1.67 eV to phonons, so the emission peaks at 1.11 eV. Of that relaxation, 0.31 eV is the correction for the cell's size, mostly for the ions' polarisation beyond it. The motion and its forces are only those within the cell. By the forces that set off that motion, the phonons' mean energy is 65 meV, and so the Huang–Rhys factor is 26. That makes the band 0.77 eV wide at half its height in the cold, and 0.84 eV at 300 K. The two states' parabolas cross 0.18 eV up, which is the classical barrier to capture without light. Any error in HSE06's gap passes into these energies.", "At a charge of 0 the electron is loosely trapped. In our tests such ones came out up to 1.1 eV deeper than in HSE06, so that charge's energy and levels aren't settled.", "These numbers aren't settled, and are only for information. The charges that came out stable are +1, 0 and −1. With the Fermi level at the valence-band top, the formation energy came out at 2.28 eV at a charge of 0. A localised carrier's energy is from an orbital of the distorted cell without it, and moves with its band edge from r²SCAN to HSE06. Counted from the valence-band top, the runs put the level (+1/0) at 2.78 eV and the level (0/−1) at 2.89 eV.", "Steam and hydrogen's other gaseous compounds are counted only as solids at 0 K, so in a crystal that hydrogen reduces easily the true formation energy is higher. With the Fermi level less than 0.50 eV above the valence-band top its energy is below zero, so it would form until it had pushed the Fermi level back. No growth is in equilibrium with so unstable a crystal. Its own atoms' chemical potentials are on average 0.07 eV higher than those that are used, and one element's may be many times that, which would shift the formation energies, but not the levels."], "on_the_method": {"known_error": "This sort of defect wasn't checked systematically, but donors' levels deeper than 0.1 eV were 0.4 eV from measured ones on average, and anion vacancies' 0.6 eV; formation energies were 0.5 eV off for Schottky and Frenkel pairs, nearly all in halides, and a like calculation of neutral oxygen vacancies was 0.8 eV off."}}, "run_times": {"this_property": ["Our DFT code, r²SCAN single point (20 atoms, 36 k-points): 11 s on 4 vCPUs (AMD EPYC).", "Our DFT code, HSE06 single point with band energies (20 atoms, 36 k-points, bands at 1 k-point): 84 s on 16 vCPUs (AMD EPYC).", "Our DFT code, r²SCAN single point with band energies (20 atoms, 75 k-points, bands at 4 k-points): 15 s on 4 vCPUs (AMD EPYC).", "Our DFT code, r²SCAN DFPT Γ-point phonons, permittivity and Born charges with their ground state (20 atoms, 60 k-points, further k-points of its own for the field's response): 91 s on 16 vCPUs (AMD EPYC).", "pydefect, finite-size charge corrections, 19 runs: 2 to 3 s each on 4 vCPUs (AMD EPYC), summing to 47 s.", "Its runs, timed or not, include those on the perfect crystal, and any on an element, but not those behind its hull of competing phases."]}}